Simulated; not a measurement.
{"property": "core-level binding energies and their shifts (XPS)", "surface": "GaN(10-10), with one NH₂ on each top Ga and one H on each top N", "species": "What this step leaves on the surface.", "step": "First ligand exchange, on GaN(10-10), with one NH₂ on each top Ga and one H on each top N: MoO₂Cl₂ binds at N–H and loses Cl as HCl", "equation": "N–H* + MoO₂Cl₂ → N–MoO₂Cl* + HCl", "notation": "A star marks what is bound to the surface.", "molecules": ["MoO₂Cl₂, dichlorodioxomolybdenum", "HCl, hydrogen chloride"], "structure_from": "r²SCAN+rVV10 in our DFT code relaxed it, after a search with a learned potential. In that functional the step's energy is -0.52 eV, where a negative one is downhill. That doesn't show that the step occurs, and the product may have lower forms.", "series": ["Core levels after a step on several surfaces: MoO₂Cl₂ binds at X–H and loses Cl as HCl, changing the surface"], "slab": "The slab was cut from the bulk crystal, with 4 bilayers and the same ending on its back. That and the lowest 2 bilayers are held. The best arrangements from annealing with the learned potential PET-MAD-S were at most 0.01 eV lower in DFT. Here its cell has 48 Ga, 60 N, 35 H, Mo, 2 O and Cl in all, on 0.99 nm², which makes 1.01 of the added species per nm².", "definition": "A binding energy is the energy that takes one electron out of that atom's core shell, with the other electrons relaxed and the nuclei held, as in the main line of an X-ray photoelectron spectrum (XPS). It counts from the clean face's vacuum level, with the substrate's own lines held where they are on the clean face, as spectra are aligned in practice. A measured spectrum counts from the sample's Fermi level, and so lies several eV lower, so it's the distances between the lines here, the substrate's included, that compare with one. A shift is this line less the other, so that a positive one is a higher binding energy. Its initial-state part is the change in the depth of the shell's Kohn–Sham level without a hole, and its final-state part is the rest, which is negative where the hole is better screened. Satellites, multiplets and vibrations are left out.", "method": "Plane-wave PAW DFT in VASP 6.6.1, in r²SCAN, HSE06 and PBEsol, all on that one structure, with a cutoff of 450 eV, real-space projectors, Gaussian smearing of 0.05 eV, the Γ point, and the Coulomb kernel cut off across the vacuum. The PAW files are Ga_d, N_GW, H, Mo_sv, O and Cl_GW. Each energy is the difference of two self-consistent total energies, with and without the hole (ΔSCF). The hole is spherical and has no spin, and the rest of the core is frozen. The runs have no spin. The electron leaves the slab. Our own classical correction turns the thin slab, with a hole in every cell, into a thick solid with one hole. It treats the hole as a charge in a layered dielectric (after Komsa and Pasquarello, Phys. Rev. Lett. 110, 095505, 2013), whose permittivity is the slab's own answer to a field in r²SCAN. With a hole the bands' fillings are held, with few or no empty bands, so VASP's warnings of too few bands and of their order are expected. The energy is minimised until a step gains under 3 meV, or for at most 16 steps (twice, if those still gain over 30), in PBEsol from the ground state's orbitals, and then in each other functional from the last one's. That aims at the state which grows out of the ground state, though where the hole pulls an empty level down, electrons can drift into it. Charges are Bader's, from critic2, and count the hole's own. They're only a rough guide to a shift, since a hole makes its atom's basin swell, and the border between two atoms of one element moves easily. So a species' gain of Bader electrons overstates what the hole draws from the slab, most of all where its atom is bonded to the surface. A bond here is a distance within about 0.4 Å of the sum of two covalent radii.", "scale": "", "known_errors": "Our lab check was on OH, water and small molecules on oxides, half of them on TiO₂. r²SCAN missed 14 measured shifts between two lines of one element in one sample by 0.30 eV on average, or 11% of their mean size (HSE06 by 0.31 eV and PBEsol by 0.29 eV), and by 1.1 at most, and had the right sign in 14 of the 14 of 0.2 eV or more. It missed 4 distances between lines of unlike elements by 0.34 eV on average, or 0.16% (HSE06 by 0.26 eV and PBEsol by 0.53 eV), and by 0.5 at most. That met our own marks. It had no case like this one, with such a species on this sort of substrate, so these values' errors may be larger. A transition metal's own line in a compound is less sure: r²SCAN missed 6 measured shifts of Ti, Cr, Fe and Co between gases by 0.45 eV on average, or 18% (HSE06 by 0.30 eV). The scale of Mo and Ga is set in a metallic crystal, and carries over to other materials less well. On such scales r²SCAN's binding energies of gases were off from measurements by -0.1 to +0.1 eV for Sn, -1.2 to -0.3 eV for Ti, -1.1 to -0.3 eV for Cr, +0.3 to +0.4 eV for Fe and +0.2 to +0.9 eV for Co (at most 0.3%), and no other element was tested. A distance between such a line and another element's has that error too, and shifts between like compounds should be surer. On the molecules by which we chose the PAW files, r²SCAN's shifts differed on average from those of all-electron PySCF, whose whole core relaxes, by 0.17 eV for Mo (3%; 4 molecules; 0.04 eV in the final-state part alone), 0.09 eV for Cl (3%; 7 molecules; 0.03 eV in the final-state part alone), 0.03 eV for O (2%; 8 molecules; 0.05 eV in the final-state part alone), 0.04 eV for N (1%; 8 molecules; 0.02 eV in the final-state part alone) and 0.04 eV for Ga (2%; 4 molecules; 0.29 eV in the final-state part alone). In tests on a few insulators and semiconductors, a line moved by 0.03 eV on average and 0.16 at most with the holes twice as far apart, at the same coverage (21 holes, in PBEsol); by 0.03 eV on average and 0.10 at most with a thicker slab (9 holes, in PBEsol); by 0.01 eV on average and 0.08 at most with a finer k-mesh (15 holes, in PBEsol); by 0.03 eV on average and 0.13 at most with a cutoff of 600 eV and exact projectors (9 holes, in r²SCAN). Between our thin slabs of one compound, the distance of the substrate's own lines from each other varies by up to about 0.4 eV (0.7 in SrTiO₃). No shift of a surface species from a free molecule was checked against measurements, and such a one also has the error of the face's vacuum level. The lines are for this coverage, and include the field of the species in the other cells. In three PBEsol tests outside metals, a quarter of the coverage moved a line by 0.14 to 0.37 eV, or 14 to 27% of the species' change to the vacuum level. A line also depends on its structure: bonds 0.02 Å shorter moved one molecule's Hf 4f by 0.22 eV.", "substrate": {"about": "Its own lines are of a hole on one atom near the clean slab's middle, which is only 6 Å under its outermost atoms, moved by their initial-state shifts to the mean of that element's atoms there.", "binding_energy_eV": {"Ga 2p3/2": {"r²SCAN": 1121.02, "HSE06": 1121.1, "PBEsol": 1120.82}, "N 1s": {"r²SCAN": 401.07, "HSE06": 401.18, "PBEsol": 401.23}}, "electronic_permittivity_in_the_slab's_middle_in_r²SCAN": 5.3, "change_of_the_vacuum_level_from_the_clean_face's_in_r²SCAN_eV": 1.41}, "lines": [{"line": "Mo 3d5/2", "atom": "Mo1", "which_is": "Mo in ClMoO2, bonded to 2 O and Cl, and to 2 N of the surface", "atoms_like_it_with_itself": 1, "bond_lengths_ang": {"O": [1.69, 1.73], "Cl": [2.39], "surface N": [1.93, 2.3]}, "height_over_the_clean_face's_outermost_heavy_atom_ang": 1.2, "doubt": "Its energy was slow to settle, probably as electrons drifted into a level that the hole pulls down. So every functional's value may include some or all of that transfer, and a measured line may be split, or lie higher. The functionals differ by over 1 eV, which is far more than usual.", "binding_energy_eV": {"r²SCAN": 235.78, "HSE06": 236.53, "PBEsol": 235.3}, "shifts": [{"from": "free MoO2Cl2's Mo bonded to 2 O and 2 Cl", "eV": {"r²SCAN": -3.83, "HSE06": -3.75, "PBEsol": -3.84}, "initial-state_part_in_r²SCAN_eV": -2.06, "final-state_part_in_r²SCAN_eV": -1.77}], "in_r²SCAN": {"bader_charge_without_and_with_the_hole_e": [2.5, 2.17], "species'_gain_of_bader_electrons_with_the_hole": 0.62, "correction_for_the_hole's_images_already_included_eV": 3.89}}, {"line": "Cl 2p3/2", "atom": "Cl2", "which_is": "Cl in ClMoO2, bonded to Mo", "atoms_like_it_with_itself": 1, "bond_lengths_ang": {"Mo": [2.39]}, "height_over_the_clean_face's_outermost_heavy_atom_ang": 1.8, "binding_energy_eV": {"r²SCAN": 202.53, "HSE06": 202.57, "PBEsol": 202.55}, "shifts": [{"from": "free MoO2Cl2's Cl bonded to Mo", "eV": {"r²SCAN": -4.01, "HSE06": -4.01, "PBEsol": -4.02}, "initial-state_part_in_r²SCAN_eV": -2.71, "final-state_part_in_r²SCAN_eV": -1.3}], "in_r²SCAN": {"bader_charge_without_and_with_the_hole_e": [-0.62, 0.06], "species'_gain_of_bader_electrons_with_the_hole": 0.26, "correction_for_the_hole's_images_already_included_eV": 4.02}}, {"line": "O 1s", "atom": "O3", "which_is": "O in ClMoO2, bonded to Mo", "atoms_like_it_with_itself": 1, "bond_lengths_ang": {"Mo": [1.73]}, "hydrogen_bonds": ["accepted from N, 1.81 Å from the H"], "height_over_the_clean_face's_outermost_heavy_atom_ang": 0.6, "binding_energy_eV": {"r²SCAN": 534.27, "HSE06": 534.31, "PBEsol": 534.36}, "shifts": [{"from": "free MoO2Cl2's O bonded to Mo", "eV": {"r²SCAN": -4.12, "HSE06": -4.13, "PBEsol": -4.11}, "initial-state_part_in_r²SCAN_eV": -2.52, "final-state_part_in_r²SCAN_eV": -1.6}], "in_r²SCAN": {"bader_charge_without_and_with_the_hole_e": [-0.94, -0.62], "species'_gain_of_bader_electrons_with_the_hole": 0.39, "correction_for_the_hole's_images_already_included_eV": 3.89}}, {"line": "O 1s", "atom": "O4", "which_is": "O in ClMoO2, bonded to Mo", "atoms_like_it_with_itself": 1, "bond_lengths_ang": {"Mo": [1.69]}, "height_over_the_clean_face's_outermost_heavy_atom_ang": 2.7, "doubt": "Its energy was slow to settle, probably as electrons drifted into a level that the hole pulls down. So every functional's value may include some or all of that transfer, and a measured line may be split, or lie higher. ", "binding_energy_eV": {"r²SCAN": 534.76, "HSE06": 534.85, "PBEsol": 534.81}, "shifts": [{"from": "free MoO2Cl2's O bonded to Mo", "eV": {"r²SCAN": -3.64, "HSE06": -3.59, "PBEsol": -3.65}, "initial-state_part_in_r²SCAN_eV": -2.15, "final-state_part_in_r²SCAN_eV": -1.49}], "in_r²SCAN": {"bader_charge_without_and_with_the_hole_e": [-0.82, -0.52], "species'_gain_of_bader_electrons_with_the_hole": 0.39, "correction_for_the_hole's_images_already_included_eV": 3.98}}, {"line": "N 1s", "atom": "N5", "which_is": "surface N bonded to 2 H and Ga, and to Mo of the species", "atoms_like_it_with_itself": 1, "bond_lengths_ang": {"H": [1.02, 1.02], "Ga": [1.95], "species Mo": [2.3]}, "height_over_the_clean_face's_outermost_heavy_atom_ang": 0.2, "binding_energy_eV": {"r²SCAN": 402.81, "HSE06": 402.91, "PBEsol": 402.81}, "shifts": [{"from": "the substrate's own line", "eV": {"r²SCAN": 1.74, "HSE06": 1.73, "PBEsol": 1.57}, "initial-state_part_in_r²SCAN_eV": 0.54, "final-state_part_in_r²SCAN_eV": 1.2}], "in_r²SCAN": {"bader_charge_without_and_with_the_hole_e": [-1.36, -1.29], "correction_for_the_hole's_images_already_included_eV": 3.77}}, {"line": "N 1s", "atom": "N6", "which_is": "surface N bonded to H and Ga, and to Mo of the species", "atoms_like_it_with_itself": 1, "bond_lengths_ang": {"H": [1.02], "Ga": [1.9], "species Mo": [1.93]}, "height_over_the_clean_face's_outermost_heavy_atom_ang": 0.1, "binding_energy_eV": {"r²SCAN": 401.53, "HSE06": 401.61, "PBEsol": 401.61}, "shifts": [{"from": "the substrate's own line", "eV": {"r²SCAN": 0.46, "HSE06": 0.43, "PBEsol": 0.38}, "initial-state_part_in_r²SCAN_eV": -0.01, "final-state_part_in_r²SCAN_eV": 0.47}], "in_r²SCAN": {"bader_charge_without_and_with_the_hole_e": [-1.35, -1.26], "correction_for_the_hole's_images_already_included_eV": 3.84}}], "agreement_of_the_functionals": {"shifts_whose_sign_they_agree_on": 6, "shifts_whose_sign_they_disagree_on": 0, "their_mean_span": "0.07 eV, or 2% of the shifts' mean size"}, "clean_face's_top_atoms'_binding_energies_in_r²SCAN_eV": ["N bonded to 2 H and Ga, 0.0 Å deep: 401.96", "N bonded to H and 3 Ga, 1.8 Å deep: 401.97", "N bonded to 4 Ga, 2.7 Å deep: 401.12"], "structure": {"about": "In Å, with z along the outward normal. The atoms with lines are numbered, and the rest of the species and the slab's nearest atoms follow.", "cell_ang": [[10.845, 0.0, 0.0], [-4.937, 9.095, 0.0], [0.0, 0.0, 26.0]], "atoms": ["Mo1 0.00 0.00 0.00", "Cl2 2.30 -0.15 0.64", "O3 -0.06 -1.64 -0.54", "O4 -0.73 0.31 1.49", "N5 -2.06 0.08 -1.01", "N6 0.38 1.53 -1.10", "H 0.41 2.38 -0.53", "H -2.55 0.81 -0.50", "H -2.55 -0.79 -0.75", "H -0.88 -2.17 -2.07", "Ga 0.41 1.94 -2.95", "Ga -2.35 0.42 -2.91", "H -4.51 5.03 -0.50", "H 2.87 2.08 -0.83", "H 1.87 -0.66 -2.04", "N -0.82 -2.45 -3.06", "H 3.24 -2.58 -0.47", "H -0.68 4.03 -2.11", "N -0.50 3.66 -3.05", "H -3.46 2.54 -2.09", "H -4.83 -1.03 -0.43", "N -0.67 0.61 -3.86", "N -3.28 2.13 -3.02", "N -4.77 -1.74 -1.15", "N -4.49 4.28 -1.19", "N -3.45 -0.87 -3.84", "N 2.11 2.13 -3.85", "N 2.00 -0.92 -3.02", "N 3.54 2.78 -1.16", "Ga 0.27 -1.09 -3.89"]}, "run_times": ["the ground state of a slab in VASP, in PBEsol and then r²SCAN and then HSE06, with its answer to a field (147 atoms): 2,281 s on 16 vCPUs (Intel Xeon).", "a core hole of a slab in VASP, in PBEsol and then r²SCAN and then HSE06, 6 runs (147 atoms): 1,520 to 2,051 s each on 16 vCPUs (AMD EPYC, Intel Xeon)."]}